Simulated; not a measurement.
{"material": "P6₃/mmc Pr(0001) on I4/mmm MoSi₂(001)", "family": "joints between two conductors", "design": {"substrate": "MoSi2", "film": "Pr", "fit": 1}, "method": "One abrupt interface between two stoichiometric slabs in vacuum, at 0 K, with the film strained to the substrate. Indices are on the axes of each space group's standard setting. Each crystal was relaxed beforehand in r²SCAN+rVV10 in VASP. The learned potential PET-MAD ranked its faces and endings, and with D3 chose the arrangement, and but for magnetic metals and some other magnets set the film's thinning and inner displacements and each slab's far face, which DFT holds as they are. r²SCAN+rVV10 in our DFT code (PAW, 480 eV, dipole correction) relaxed up to 6 Å on each side of the interface, and the same atoms of each slab alone, for up to three pairs of endings. The values are those of the pair with the highest work of separation less the cost of its two cuts, which is the potential's less what the bare slabs gain in DFT.", "check_against_measurements": {"summary": "The works were compared with published values for 30 pairs. The 6 pairs of solid elements, whose values rest on estimated surface energies, were 0.27 J/m² off (root mean square), but the 24 of a metal on a carbide, nitride or boride, mostly measured as liquid drops and then raised by 28% (the median by which the solid metals' calculated surface energies exceed their liquids' measured surface tensions), were 1.3 J/m² too high on average, and their differences hardly beat predicting none (1.15 against 1.26 J/m²). The work functions of 41 faces, nearly all of elements, were 0.31 eV off, and 0.11 eV too low on average. Works between other compounds, and the distance, are unchecked. About a fifth of the library was added after this comparison: most of its magnets, ordered alloys and semimetals, every crystal of over 24 atoms, and those with Pr, Nd or a noble gas.", "properties": {"work of separation": {"bar": "missed, with an error in a change of 1.18 J/m², against a bar of 0.45 and 1.44 for predicting no change", "least_change_taken_as_resolved": "1.45 J/m²"}, "contact potential": {"bar": "missed, with an error in a change of 0.41 eV, against a bar of 0.30 and 0.82 for predicting no change", "least_change_taken_as_resolved": "0.45 eV"}}}, "warnings": ["The 4f electrons of Pr are held in the core, as for a trivalent atom, by pslibrary's PAW files with an added f projector that was set by agreement with VASP.", "Nothing tests how far the two crystals would react in time, or whether this interface could be grown. Other faces, endings or oxygen contents can give very different values."], "substrate": {"formula": "MoSi2", "space_group": "I4/mmm", "lattice_lengths_A": [3.198, 3.198, 7.817], "face": "(001)", "cells_in_the_ending": 1, "outer_planes_before_relaxing": "Si, Mo at 1.3 Å, Si at 2.6 Å", "on_the_relaxed_bare_face": "each element's outermost atom lies at a depth of 0.0 Å for Si and 1.2 Å for Mo", "bare_work_function_eV": 4.61}, "film": {"formula": "Pr", "space_group": "P6_3/mmc", "lattice_lengths_A": [3.727, 3.727, 11.948], "face": "(0001)", "cells_in_the_ending": 1, "outer_planes_before_relaxing": "Pr, Pr at 3.0 Å", "note": "The lattice lengths are the unstrained crystal's, and the bare levels the strained film's.", "bare_work_function_eV": 3.38}, "fit": "7 cells of Pr(0001) on 8 of MoSi₂(001), with [1-100] along [100], in 81.8 Å² and 100 atoms; the film is strained by −0.9% and −1.9% in the plane and +1.9% along its normal", "values": {"work_of_separation_J_per_m2": 3.45, "shortest_distance_across_A": 2.9, "contact_potential_eV": -1.22}, "standard_errors": {}, "definitions": {"work_of_separation_J_per_m2": "The energy to part the interface into two relaxed slabs, with the film still strained.", "shortest_distance_across_A": "The shortest distance between an atom of the substrate and one of the film.", "contact_potential_eV": "The film's work function less the substrate's, on the bare faces that join."}, "search": ["the learned potential PET-MAD, with D3's dispersion, relaxed 32 placings, and has a work of separation of 3.25 J/m² for this one", "MoSi₂ ends, before relaxing and in one cell of its face, in Si, Mo at 1.3 Å, Si at 2.6 Å", "Pr ends, before relaxing and in one cell of its face, in Pr, Pr at 3.0 Å", "the potential has no spin, and was given La in place of Pr"], "other_endings": [], "bonding": "shortest distance across 2.90 Å (Pr–Si, the film's atom first); contacts within 1.17 times their covalent radii and 0.7 Å of both atoms' shortest: Pr–Si 26.9 per nm² at 2.90–3.35 Å, Pr–Mo 4.9 per nm² at 3.46–3.56 Å", "structure": {"cell_A": [[-6.396, 0.0, 0.0], [-3.198, -12.792, 0.0], [0.0, 0.0, 34.56]], "symbols": "Si Mo Si Si Mo Si Si Mo Si Si Mo Si Si Mo Si Si Mo Si Si Mo Si Si Mo Si Si Mo Si Si Mo Si Si Mo Si Si Mo Si Si Mo Si Si Mo Si Si Mo Si Si Mo Si Si Mo Si Si Mo Si Si Mo Si Si Mo Si Si Mo Si Si Mo Si Si Mo Si Si Mo Si Pr Pr Pr Pr Pr Pr Pr Pr Pr Pr Pr Pr Pr Pr Pr Pr Pr Pr Pr Pr Pr Pr Pr Pr Pr Pr Pr Pr", "substrate_atoms": 72, "positions_from_the_learned_potential_A": [[-4.79, -8.0, 6.65], [-6.4, -9.6, 7.89], [-4.8, -8.0, 9.15], [-3.2, -6.4, 10.45], [-4.8, -7.99, 11.73], [-6.4, -9.59, 13.03], [-4.82, -8.0, 14.34], [-6.4, -9.61, 15.64], [-4.66, -8.02, 16.86], [-4.79, -4.8, 6.65], [-6.4, -6.4, 7.89], [-4.8, -4.8, 9.15], [-3.2, -3.2, 10.45], [-4.8, -4.8, 11.73], [-6.39, -6.4, 13.03], [-4.82, -4.79, 14.34], [-6.39, -6.39, 15.66], [-4.65, -4.77, 16.85], [-4.79, -1.6, 6.65], [-6.4, -3.2, 7.89], [-4.8, -1.6, 9.15], [-6.4, -12.79, 10.45], [-4.8, -1.6, 11.73], [-6.4, -3.2, 13.02], [-4.8, -1.6, 14.31], [-6.4, -3.19, 15.63], [-4.7, -1.57, 16.85], [-7.99, -8.0, 6.65], [-3.2, -9.6, 7.89], [-7.99, -8.0, 9.15], [-6.4, -6.4, 10.45], [-7.99, -7.99, 11.73], [-3.2, -9.59, 13.02], [-7.97, -8.0, 14.34], [-3.2, -9.63, 15.53], [-8.12, -8.03, 16.85], [-1.6, -4.8, 6.65], [-3.2, -6.4, 7.89], [-1.6, -4.8, 9.15], [-6.4, -3.2, 10.45], [-1.6, -4.8, 11.73], [-3.2, -6.4, 13.02], [-1.58, -4.79, 14.34], [-3.2, -6.39, 15.54], [-1.72, -4.76, 16.85], [-1.6, -1.6, 6.65], [-3.2, -3.2, 7.89], [-1.6, -1.6, 9.15], [-3.2, -12.79, 10.45], [-1.6, -1.6, 11.73], [-3.2, -3.2, 13.02], [-1.6, -1.6, 14.31], [-3.2, -3.16, 15.53], [-1.69, -1.55, 16.85], [-4.79, -11.2, 6.65], [-3.2, -0.0, 7.89], [-4.8, -11.19, 9.15], [-3.2, -9.59, 10.45], [-4.8, -11.19, 11.73], [-6.4, -12.79, 13.01], [-4.8, -11.19, 14.31], [-6.4, -12.76, 15.54], [-4.69, -11.24, 16.84], [-7.99, -11.2, 6.65], [-6.4, -0.0, 7.89], [-7.99, -11.19, 9.15], [-6.4, -9.59, 10.45], [-7.99, -11.19, 11.73], [-0.0, -0.0, 13.01], [-7.99, -11.19, 14.31], [-6.4, -0.03, 15.53], [-8.1, -11.24, 16.84], [-2.29, -5.17, 27.91], [-6.53, -5.17, 25.08], [-1.95, -6.54, 21.95], [-6.37, -4.33, 19.24], [-5.48, -6.99, 27.91], [-3.34, -6.99, 25.08], [-5.01, -8.4, 22.17], [-3.16, -6.39, 19.06], [-5.48, -10.65, 27.91], [-3.34, -10.65, 25.08], [-5.05, -11.9, 22.03], [-3.2, -9.75, 19.09], [-2.29, -8.82, 27.91], [-6.53, -8.82, 25.08], [-8.34, -10.44, 22.02], [-6.4, -8.38, 19.27], [-2.29, -1.51, 27.91], [-6.53, -1.51, 25.08], [-1.94, -2.77, 22.02], [-6.37, -0.56, 19.08], [-8.68, -12.48, 27.91], [-6.53, -12.48, 25.08], [-5.05, -1.35, 22.07], [-6.39, -12.2, 19.08], [-5.48, -3.34, 27.91], [-3.34, -3.34, 25.08], [-5.05, -5.0, 22.11], [-3.16, -3.04, 19.11]], "relaxed_positions_A": [[-4.79, -8.0, 6.65], [-6.4, -9.6, 7.89], [-4.8, -8.0, 9.15], [-3.2, -6.4, 10.45], [-4.8, -7.99, 11.73], [-6.4, -9.58, 13.04], [-4.82, -7.99, 14.37], [-6.39, -9.59, 15.67], [-4.65, -8.07, 16.93], [-4.79, -4.8, 6.65], [-6.4, -6.4, 7.89], [-4.8, -4.8, 9.15], [-3.2, -3.2, 10.45], [-4.8, -4.8, 11.73], [-6.4, -6.39, 13.06], [-4.83, -4.79, 14.4], [-6.39, -6.4, 15.75], [-4.66, -4.78, 16.96], [-4.79, -1.6, 6.65], [-6.4, -3.2, 7.89], [-4.8, -1.6, 9.15], [-6.4, -12.79, 10.45], [-4.8, -1.6, 11.73], [-6.4, -3.2, 13.06], [-4.81, -1.61, 14.36], [-6.4, -3.19, 15.74], [-4.66, -1.5, 16.92], [-7.99, -8.0, 6.65], [-3.2, -9.6, 7.89], [-7.99, -8.0, 9.15], [-6.4, -6.4, 10.45], [-7.99, -7.99, 11.73], [-3.2, -9.58, 13.03], [-7.97, -7.99, 14.37], [-3.2, -9.63, 15.55], [-8.15, -8.04, 16.92], [-1.6, -4.8, 6.65], [-3.2, -6.4, 7.89], [-1.6, -4.8, 9.15], [-6.4, -3.2, 10.45], [-1.6, -4.8, 11.73], [-3.2, -6.39, 13.04], [-1.57, -4.8, 14.39], [-3.21, -6.41, 15.58], [-1.75, -4.79, 16.94], [-1.6, -1.6, 6.65], [-3.2, -3.2, 7.89], [-1.6, -1.6, 9.15], [-3.2, -12.79, 10.45], [-1.6, -1.6, 11.73], [-3.2, -3.21, 13.04], [-1.58, -1.61, 14.35], [-3.2, -3.17, 15.58], [-1.73, -1.53, 16.9], [-4.79, -11.2, 6.65], [-3.2, -0.0, 7.89], [-4.8, -11.19, 9.15], [-3.2, -9.59, 10.45], [-4.8, -11.19, 11.73], [-6.4, -12.81, 13.02], [-4.8, -11.19, 14.32], [-6.39, -12.76, 15.54], [-4.78, -11.23, 16.84], [-7.99, -11.2, 6.65], [-6.4, -0.0, 7.89], [-7.99, -11.19, 9.15], [-6.4, -9.59, 10.45], [-7.99, -11.19, 11.73], [0.0, -0.01, 13.04], [-7.99, -11.19, 14.32], [-6.39, -0.01, 15.63], [-8.0, -11.23, 16.84], [-2.36, -4.83, 28.22], [-6.61, -4.83, 25.39], [-1.33, -6.64, 22.29], [-6.44, -4.74, 19.38], [-5.56, -6.66, 28.22], [-3.41, -6.66, 25.39], [-4.44, -8.46, 22.35], [-3.25, -6.52, 19.06], [-5.56, -10.31, 28.22], [-3.41, -10.31, 25.39], [-4.49, -12.06, 22.28], [-3.2, -10.08, 18.98], [-2.36, -8.48, 28.22], [-6.61, -8.48, 25.39], [-7.7, -10.36, 22.27], [-6.43, -8.39, 19.31], [-2.36, -1.17, 28.22], [-6.61, -1.17, 25.39], [-1.31, -2.93, 22.28], [-6.42, -0.97, 19.22], [-8.76, -12.14, 28.22], [-6.61, -12.14, 25.39], [-4.47, -1.22, 22.34], [-6.38, -12.19, 19.05], [-5.56, -3.0, 28.22], [-3.41, -3.0, 25.39], [-4.42, -4.84, 22.37], [-3.21, -2.99, 19.05]], "largest_force_eV_per_A": 0.151}, "run_times": ["structure search with the learned potential PET-MAD and D3 (100 atoms): 184 s on 16 vCPUs (AMD EPYC).", "r²SCAN+rVV10 relaxation of a slab in our DFT code, 2 runs (100 atoms): 802 to 2,013 s each on 16 vCPUs (Intel Xeon).", "r²SCAN+rVV10 single point of a slab in our DFT code, 2 runs (72 to 100 atoms): 178 to 310 s each on 16 vCPUs (Intel Xeon).", "r²SCAN+rVV10 relaxation of a slab in our DFT code (72 atoms): 105 s on 16 vCPUs (Intel Xeon).", "r²SCAN+rVV10 relaxation of a slab in our DFT code (28 atoms): 573 s on 16 vCPUs (Intel Xeon).", "r²SCAN+rVV10 single point of a slab in our DFT code (28 atoms): 260 s on 16 vCPUs (Intel Xeon)."]}